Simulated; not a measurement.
{"formula": "Mn3Fe2O8", "space_group": "C2/m", "property": "relaxed structure and formation energy", "method": {"name": "r²SCAN+U (U = 1.7 eV on Mn and 2.5 eV on Fe)", "program": "dft", "known_error": "On oxides and halides with a U in our tests, it missed measured formation enthalpies by 0.03 eV per atom and volumes by 1% on average. Its competing phases and elements may have used any of our builds. Put on one zero, their energies agreed within 0.13 meV per atom in nine of ten, but about one magnetic run in fifty ended in another state."}, "notes": ["A learned potential took the relaxation's first steps, and DFT finished it. No distortion of lower symmetry was looked for, except any that an order of spins or orbitals brings, so the crystal may be unstable against one.", "The hull is built from a list of measured and predicted phases of these elements, in the same method. Most of those were relaxed by a learned potential and then loosely by DFT, which in a few left the potential's cell as it was.", "The energies of the metals with a U, and of O₂, F₂ and Cl₂, each have a shift that is fitted to measured formation enthalpies.", "A label such as Mn1 counts that element's sites, in the structure's order.", "The formation energy is relative to Mn's fitted energy, Fe's fitted energy and O₂'s fitted energy.", "In our tests on oxides, the gap in r²SCAN with a U missed measured ones by 0.5 eV on average, and was about as often too wide as too narrow.", "r²SCAN+U can choose the wrong magnetic order, or give one to a crystal that really has none."], "caution": "Some of these results are doubtful; see the notes after them.", "structure": {"cell": {"a": 9.936, "b": 5.691, "c": 4.916, "beta": 102.58}, "sites": [["Mn", "2a", 0, 0, 0], ["Mn", "4h", 0, 0.2553, 0.5], ["Fe", "4i", 0.2888, 0, 0.8884], ["O", "4i", 0.0998, 0, 0.3739], ["O", "4i", 0.3958, 0, 0.5984], ["O", "8j", 0.1135, 0.2263, 0.8698]], "relaxed_in": "r²SCAN+U (U = 1.7 eV on Mn and 2.5 eV on Fe)", "before_relaxation": {"source": "a calculated one from the Alexandria database", "space_group": "C2/m", "cell": {"a": 10.154, "b": 5.819, "c": 5.004, "beta": 103.72}, "sites": [["Mn", "2a", 0, 0, 0], ["Mn", "4h", 0, 0.2551, 0.5], ["Fe", "4i", 0.2865, 0, 0.8809], ["O", "4i", 0.0994, 0, 0.3781], ["O", "4i", 0.3962, 0, 0.5953], ["O", "8j", 0.1139, 0.2253, 0.8739]]}}, "values": {"formation_energy_eV_per_atom": -1.782, "energy_above_hull_meV_per_atom": 73, "band_gap_eV": 0.45, "gap_is_direct": false, "least_direct_gap_eV": 0.53, "density_g_per_cm3": 4.95, "volume_Å3_per_atom": 10.43, "magnetic_order": "ferrimagnetic", "kind_of_order_is_decided_in_this_method": true, "net_moment_μB_per_formula_unit": 1.0, "dimensions_of_bonding": 3, "is_polar": false, "nearest_neighbours_Å": {"Mn–O": 1.86, "Fe–O": 1.95}, "neighbours": {"Mn1": "6 O (2 at 1.89 and 4 at 1.91 Å) [MnO₆ octahedron, angles 84 to 96°]", "Mn2": "6 O (2 at 1.86, 2 at 1.93 and 2 at 1.94 Å) [MnO₆ octahedron, angles 82 to 97°]", "Fe": "5 O (1 at 1.95, 2 at 2.07 and 2 at 2.15 Å) [distorted FeO₅ square pyramid; 1 more O at 2.80 Å]", "O1": "3 Mn (1 at 1.89 and 2 at 1.94 Å)", "O2": "2 Mn at 1.86 Å and 1 Fe at 1.95 Å", "O3": "2 Mn at 1.91 and 1.93 Å and 2 Fe at 2.07 and 2.15 Å"}, "shortest_distances_of_other_pairs_Å": {"Mn–Mn": 2.79, "Mn–Fe": 3.04, "Fe–Fe": 3.2}, "lowest_mixture_of_other_formulas": [{"formula": "Mn5O8", "space_group": "C2/m", "share_of_atoms": 0.5, "formation_energy_eV_per_atom": -1.976, "structure_is_from": "the Materials Project"}, {"formula": "Fe2O3", "space_group": "R-3c", "share_of_atoms": 0.385, "formation_energy_eV_per_atom": -1.703, "structure_is_from": "the Materials Project"}, {"formula": "MnO2", "space_group": "P4_2/mnm", "share_of_atoms": 0.115, "formation_energy_eV_per_atom": -1.836, "structure_is_from": "the Materials Project"}], "energy_above_that_mixture_meV_per_atom": 73}, "notes_on_the_results": {"notes": ["Through its 6 O, Mn1 shares edges with 4 Mn and 2 Fe, and corners with 4 Fe. Through its 6 O, Mn2 shares edges with 4 Mn, and corners with 6 Fe. Through its 5 O, Fe shares edges with 1 Mn and 2 Fe, and corners with 8 Mn.", "Another structure of this formula, one built by analogy with a form of Co₂Mn₃O₈, in space group Pmn2_1, lies 30 meV per atom below the crystal. That structure has a formation energy of −1.812 eV per atom and 10.3 Å³ per atom, and is listed with 26 atoms in its primitive cell. On its own mesh of k-points, that structure's gap is 0.3 eV in r²SCAN+U (a full calculation may find another magnetic order, and a gap that differs by about 1 eV).", "Occupations of the d shells' natural orbitals, out of 1 for each spin, with U = 2.5 eV on Fe and 1.7 eV on Mn: Mn1, majority 0.99 × 3, 0.52, 0.50 and minority 0.33, 0.32, 0.13, 0.11 × 2; Mn2, majority 0.99 × 3, 0.53, 0.47 and minority 0.33, 0.31, 0.14, 0.12, 0.11; Fe, majority 1.00, 0.99 × 4 and minority 0.89, 0.11, 0.10, 0.06, 0.04.", "The electrons with a U may settle in several states, and this is the lowest that a search found in this cell.", "The band gap is indirect, from the zone-boundary point k = (0.5, 0.5, −0.5) to a point near k = (0.24, 0.42, 0.29). Both edges of the gap belong to the majority spin. The least direct gap within one spin lies at a point near k = (0.17, 0.44, 0.37). Here k is in the reciprocal axes of the conventional cell."]}, "run_times": {"relaxation_and_ground_state": ["The learned potential PET-OMat, first guess at the structure, which DFT may not use (13 atoms): 12 s on 4 vCPUs (AMD EPYC).", "r²SCAN+U single point, 16 runs (13 atoms): from 10 s (48 k-points, spin-polarised, light settings) to 35 s (147 k-points, spin-polarised, light settings) on 4 vCPUs, summing to 5.8 min.", "r²SCAN+U single point, 22 runs (spin-polarised): from 8 s (13 atoms, 6×6×6 k-mesh, light settings) to 73 s (26 atoms, 108 k-points, light settings) on 16 vCPUs, summing to 7.7 min.", "r²SCAN+U search for the lowest filling of the orbitals, 2 runs (13 atoms, spin-polarised, light settings): 15 s (24 k-points) and 9.2 min (3×3×3 k-mesh) on 4 vCPUs (Intel Xeon).", "r²SCAN+U single point (13 atoms, 64 k-points, spin-polarised): 72 s on 4 vCPUs (Intel Xeon).", "r²SCAN+U single point (26 atoms, 75 k-points, spin-polarised, light settings): 14 s on 16 vCPUs (AMD EPYC).", "r²SCAN+U relaxation, 4 runs (spin-polarised): from 17 s (13 atoms, 147 k-points, 6 steps) to 63 s (26 atoms, 75 k-points, 8 steps) on 16 vCPUs (AMD EPYC), summing to 2.0 min.", "r²SCAN+U single point with band energies, 3 runs (13 atoms, 300 k-points, spin-polarised): from 11 s (bands at 15 k-points) to 24 s (bands at 260 k-points) on 16 vCPUs (AMD EPYC), summing to 50 s.", "Together these used 4.0 vCPU-hours."]}}